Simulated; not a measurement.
{"formula": "CuRhSe4", "space_group": "C2/m", "property": "electric field gradients and quadrupole couplings", "method": {"name": "r²SCAN", "program": "dft", "known_error": "In our tests on 74 crystals, 83 quadrupole couplings of various elements lay typically 10% from the measured ones, and within 25% four times in five, though small ones can be far off."}, "notes": ["The gradients are for atoms at rest. Vzz is the tensor's principal value of largest size. A coupling is the size of eQVzz/h, for the isotope's tabulated quadrupole moment Q (Stone, IAEA, INDC(NDS)-0833, 2021). A site's number counts its element's sites in the structure's order.", "The remaining notes are on the crystal's structure and ground state.", "r²SCAN puts Cu's and Ag's filled d levels too high, so such a compound's gap is typically 0.6 to 1.1 eV too narrow, and can close."], "caution": "Some of these results are doubtful; see the notes after them.", "values": {"sites": {"Cu": {"Vzz_1e21_V_per_m2": -5.8, "asymmetry": 0.15, "Vzz_axis": "towards a neighbouring Se", "isotope": "63Cu", "quadrupole_coupling_size_MHz": 30.9, "highest_NQR_line_MHz": 15.5}, "Rh": {"Vzz_1e21_V_per_m2": -1.33, "asymmetry": 0.39}, "Se1": {"Vzz_1e21_V_per_m2": -7.37, "asymmetry": 0.14}, "Se2": {"Vzz_1e21_V_per_m2": -30.3, "asymmetry": 0.14}}}, "structure": {"cell": {"a": 11.587, "b": 3.704, "c": 6.598, "beta": 123.6}, "sites": [["Cu", "2a", 0, 0, 0], ["Rh", "2d", 0, 0.5, 0.5], ["Se", "4i", 0.1154, 0, 0.4221], ["Se", "4i", 0.3471, 0, 0.057]], "relaxed_in": "r²SCAN", "starting_structure": "a calculated one from the Alexandria database"}, "ground_state": {"method": "r²SCAN", "program": "dft", "energy_above_hull_meV_per_atom": 90, "magnetic_order": "none"}, "notes_on_the_results": {"notes": ["By Löwdin's projections, Cu's d orbitals hold 9.64 electrons, and dxy + dx²−y² − (dxz + dyz)/2 − dz² is +0.14, with z along the axis of Vzz. These counts move charge from anions to cations, so they compare only between sites with like neighbours, and to about 0.03 electron. A positive imbalance makes Vzz more positive, but uneven p orbitals, which aren't counted, often outweigh it.", "At Rh, Se1 and Se2, a coarser mesh of k-points may change the gradient by up to a quarter, or by 0.04 × 10²¹ V/m² where it is small.", "The remaining notes are on the crystal's structure and ground state.", "Another structure of this formula, one from Alexandria in space group P2/m, lies 83 meV per atom below the crystal."]}, "run_times": {"this_property": ["r²SCAN single point with electric field gradients, 2 runs (6 atoms): 22 s (1,701 k-points) and 60 s (3,645 k-points) on 16 vCPUs (Intel Xeon).", "r²SCAN single point (6 atoms, 864 k-points): 23 s on 4 vCPUs (AMD EPYC).", "Together these used 23 vCPU-minutes."]}}